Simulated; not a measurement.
{"formula": "PdAuBi2", "space_group": "P-3m1", "property": "surface energy and work function", "of": {"face": "(0 0 0 1)", "termination": "half a plane of Au, with Bi at 1.55 Å beneath it as cut"}, "method": {"name": "r²SCAN on a slab", "program": "dft", "known_error": "In our r²SCAN tests, work functions were 0.2 eV too low on average and up to 0.7 (37 faces of 16 crystals), and five elements' mean surface energies within 21% of measurement; compounds' are untested."}, "notes": ["The surface stress is rough: in our test on one face of a metal, it went from 0.8 to 1.9 N/m with the mesh and the thickness.", "The cut leaves half of one plane on each side, and a face that ends in a whole plane can have very different values.", "The cut breaks 17.5 Au–Bi (3.00 Å) and 5.8 Pd–Au (2.82 Å) bonds per nm², for the two new faces together.", "The slab is bare and stoichiometric. A learned potential (PET-OMat) chose its cut and starting positions, from which r²SCAN relaxed it. A reconstruction may have been missed, and no other thickness was tried.", "The values leave out spin–orbit coupling."], "structure": {"cell": {"a": 4.452, "c": 5.634}, "sites": [["Pd", "1a", 0, 0, 0], ["Au", "1b", 0, 0, 0.5], ["Bi", "2d", "1/3", "2/3", 0.225]], "relaxed_in": "r²SCAN", "starting_structure": "a calculated one from the Open Quantum Materials Database", "slab": {"atoms": 24, "thickness_A": 16.9, "surface_cell": {"a": 4.45, "b": 7.71, "gamma": 90.0}}}, "values": {"surface_energy_J_per_m2": 0.8, "work_function_eV": 4.56, "tensile_surface_stress_averaged_over_directions_N_per_m": 1.3, "outer_atoms_move_out_from_slab_middle_A": {"Au": -0.22}}, "ground_state": {"method": "r²SCAN", "program": "dft", "energy_above_hull_meV_per_atom": 0, "magnetic_order": "none"}, "notes_on_the_results": {"notes": ["Another cut of this face gives 0.82 J/m², as the mean of its two sides."]}, "run_times": {"this_property": ["The learned potential PET-OMat, first guess at the structure, which DFT may not use (4 atoms): 9 s on 4 vCPUs (AMD EPYC).", "The learned potential PET-OMat, screening and relaxations of candidate slabs, 3 runs (at most 112 atoms): from 20 s (1 face) to 2.7 min (12 faces) on 16 vCPUs, summing to 3.6 min.", "r²SCAN relaxation in a fixed cell, 5 runs (cell with vacuum): from 19 s (12 atoms, 81 k-points, 6 steps) to 2.5 min (40 atoms, 30 k-points, 6 steps) on 16 vCPUs, summing to 5.3 min.", "r²SCAN single point, 6 runs: from 22 s (8 atoms, 1,248 k-points) to 2.1 min (40 atoms, 56 k-points, cell with vacuum) on 16 vCPUs (AMD EPYC), summing to 5.4 min.", "r²SCAN single point, 4 runs: from 14 s (4 atoms, 2,028 k-points) to 59 s (4 atoms, 2,210 k-points) on 4 vCPUs (AMD EPYC), summing to 2.6 min.", "Together these used 4.0 vCPU-hours.", "These runs were for 5 cuts of its faces together."]}}